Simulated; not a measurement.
{"property": "how strain changes a point defect's energies", "host": "zinc-blende GaP", "formula": "GaP", "defect": "Os on a site of Ga", "symbol": "Os_Ga", "method": "Plane-wave PAW DFT in our DFT code, in a supercell of 256 sites with one k-point away from Γ, Gaussian smearing of 0.01 eV and no symmetry, at 0 K and without vibrations, dispersion or spin–orbit coupling. Each charge starts from its own lowest site, structure and spin, which a search of many sites, rebonded shapes and random moves had found in r²SCAN and HSE06, without strain. Other low shapes or spins were tried again here, and any that came lower was taken. HSE06 relaxed the atoms to 0.005 eV/Å without strain, and to 0.01 at each strain of the series. DD-r²SCAN and r²SCAN each moved the atoms again, without strain. Each method has its own lattice and elastic constants, and its cutoff's middle is 390 eV in HSE06, 570 eV in DD-r²SCAN and 570 eV in r²SCAN. DD-r²SCAN is a dielectric-dependent global hybrid on r²SCAN, whose 10.7% of exact exchange is the inverse of r²SCAN's optical permittivity. G₀W₀ gives only the slope of the host's gap, on r²SCAN's orbitals and lattice and among 6×6×6 k-points. Each relaxed cell was searched for lower electronic states, with an open shell's net spin held. A strained one starts from the unstrained structure and magnetic order, so another form may come lower under strain. Dipoles come from the stress less the perfect supercell's, averaged over the defect's own symmetry. Charged formation energies have Kumagai and Oba's correction, with r²SCAN's static permittivity and its slope in the strain. Their dipoles take the band edge's own slope, in place of the program's estimated offset.", "known_error": "Against measurements, and as a share of their mean size, HSE06 missed the volumes of 12 dopants in Si, Ge, GaAs and diamond by 20% on average, the pressure shifts of 16 levels in Si, Ge, GaAs and InP by 19%, and the traceless dipoles of 6 defects in Si and diamond by 26%, with every clear sign right. Most of those levels' shifts are largely the band's own. No other host was checked, and so no oxide or nitride.", "definitions": "Strain and stress are positive in tension. The conventional cell's a lies along x and its b in the plane of x and y, and tensors are listed as xx, yy, zz, yz, xz and xy. The elastic dipole is minus the formation energy's slope in the strain, with the atoms' chemical potentials fixed. The relaxation volume is that energy's slope in the pressure, where 1 Å³ is 6.24 meV/GPa. It's the crystal's change of volume at a fixed number of sites. An atom's listed neighbours are only its nearest, and may leave out bonds that are over about a tenth longer. A charged defect's values depend on where its electrons go, and have the Fermi level tied to the valence band's top unless they name the conduction band. Where a strain splits either edge, dipoles and slopes take its mean, while the series takes the highest valence state and the lowest conduction one. Under biaxial strain the crystal is a film on the named plane with a free face, and under uniaxial stress a bar along the named direction with free sides, both by linear elasticity. Slopes are for the printed orientation under each equivalent plane or direction. The series takes at each sign the one that lowers the energy most, as if the defect could turn. Each charge is oriented and turned by itself, so the difference of two charges' printed slopes needn't be a level's.", "notes": ["At the charge -1: Another spin lay close in the search, so the spin is uncertain.", "By the search it can also take the charge -2, at which it wasn't strained.", "At a biaxial strain of +1% in HSE06, the charge 0 may have changed its form, as its energy is 24 meV lower than the stresses account for.", "At a uniaxial strain of +1% in HSE06, the charge 0 may have changed its form, as its energy is 21 meV lower than the stresses account for.", "At a biaxial strain of +1% in HSE06, the charge -1 may have changed its form, as its energy is 20 meV lower than the stresses account for."], "host_crystal": {"space_group": "F-43m", "gap_under_pressure_meV_per_GPa": {"G₀W₀": -13.3}}, "states": [{"charge": 1, "net_spin_μB": 0}, {"charge": 0, "net_spin_μB": 1}, {"charge": -1, "net_spin_μB": 2}], "levels": [{"transition": "(+1/0)"}, {"transition": "(0/-1)"}], "agreement_of_the_methods": "Each of the defect's volumes and slopes has 3 methods. Of the 13 that aren't close to zero, they agree on every sign, and their range is a median 11% of the largest size. They agree on the order of the charges' volumes. With r²SCAN in VASP at 600 eV, on the same lattice, elastic constants and k-points, the relaxation volume of the charge 0 is -3.8 Å³ against -3.4, which differs by 2% of the host's volume per atom. Its dipole's components change by up to 0.2 eV and its principal values by 0.3, of at most 3.6.", "run_times": ["HSE06 relaxation and search for lower states of the perfect supercell, in our DFT code (256 atoms): 56 s on one H200.", "HSE06 relaxation and search for lower states, in our DFT code, 5 runs (256 atoms): 70 to 87 s each on one H100.", "HSE06 relaxations and searches for lower states under strain of the perfect supercell, in our DFT code, 3 runs (256 atoms): 96 to 100 s each on one H200.", "HSE06 relaxations and searches for lower states under strain of the perfect supercell, in our DFT code (256 atoms): 179 s on one H100.", "HSE06 relaxations and searches for lower states under strain, in our DFT code, 3 runs (256 atoms): 485 to 692 s each on one H100.", "r²SCAN relaxation and search for lower states of the perfect supercell, in our DFT code (256 atoms): 223 s on 32 vCPUs (AMD EPYC).", "r²SCAN relaxation, in our DFT code (256 atoms): 308 s on 32 vCPUs (Intel Xeon 6975P-C).", "r²SCAN relaxation, in our DFT code (256 atoms): 297 s on 16 vCPUs (AMD EPYC 9755).", "HSE06 relaxation, in our DFT code, 2 runs (256 atoms): 22 to 33 s each on one H100.", "DD-r²SCAN relaxation and search for lower states of the perfect supercell, in our DFT code (256 atoms): 99 s on one H200.", "DD-r²SCAN relaxation and search for lower states, in our DFT code, 3 runs (256 atoms): 119 to 185 s each on one H100.", "r²SCAN relaxation and search for lower states, in our DFT code, 3 runs (256 atoms): 606 to 683 s each on 32 vCPUs (AMD EPYC 9755, Intel Xeon 6975P-C, Intel Xeon Platinum 8488C)."]}